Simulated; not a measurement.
{"formula": "PtAs2", "space_group": "Pa-3", "property": "quasiparticle band gap", "method": {"name": "G₀W₀ from r²SCAN with the DFT code's correction for the incomplete basis, without phonons or spin–orbit coupling, but for the values that name the coupling", "program": "The DFT code, with the basis correction from", "known_error": "In our tests on 13 compounds of Ru, Pd, Os, Ir or Pt, G₀W₀ from r²SCAN with the basis correction and the self-energy's diagonal alone missed 8 measured band gaps by 0.1 eV on average (by 13% in the median) and by 0.3 at worst, and was too wide in 5 and too narrow in 3. It lay from 0.12 eV below to 0.54 eV above the 5 measured optical gaps, which excitons can lower, and differed from them by 10% in the median. Spin–orbit coupling was included in those tests."}, "notes": ["For the gap with spin–orbit coupling, each band edge is moved as the coupling moves it in r²SCAN.", "Coordinates of k are in the reciprocal axes of the conventional cell."], "values": {"band_gap_eV": 0.49, "gap_type": "indirect", "valence_top_at": "near k = (0.37, 0.37, 0)", "conduction_bottom_at": "R", "least_direct_gap_eV": 1.24, "least_direct_gap_at": "R", "numerical_error_eV": 0.25, "quasiparticle_weight_at_valence_top": 0.79, "quasiparticle_weight_at_conduction_bottom": 0.78, "gap_between_the_same_states_in_r²SCAN_eV": 0.36, "gap_between_the_same_states_with_bare_exchange_eV": 3.9, "band_gap_with_spin_orbit_eV": 0.5, "valence_top_with_spin_orbit_at": "near k = (0.38, 0, 0.35)", "least_direct_gap_with_spin_orbit_eV": 1.17}, "measured": ["Measured: band gap 0.8 eV (polycrystal, thermal gap, approximate, sintered sample, from 700-1000 K data, resistivity vs temperature).", "Measured: band gap 0.5 eV (polycrystal, thermal gap, approximate, sintered sample, resistivity vs temperature)."], "structure": {"cell": {"a": 6.009}, "sites": [["Pt", "4a", 0, 0, 0], ["As", "8c", 0.384, 0.384, 0.384]], "relaxed_in": "r²SCAN", "starting_structure": "a measured one from the Crystallography Open Database"}, "ground_state": {"method": "r²SCAN", "program": "dft", "energy_above_hull_meV_per_atom": 0, "band_gap_eV": 0.36, "band_gap_with_spin_orbit_eV": 0.38, "magnetic_order": "none"}, "notes_on_the_results": {"notes": ["On 54 k-points, with the screening and the empty bands cut off at 100 eV, G₀W₀'s gap is an unconverged 0.93 eV between the final edge states. Extrapolating the mesh, from 32 and 54 points, changes that by +0.01 eV. The DFT code's own correction for the incomplete basis, taken from two further runs on that finer mesh, one without it and one with it and with the program's own choice of bands and screening cutoff, changes it by −0.46 eV. An edge lies between the mesh's points, where the correction is interpolated. The numerical error is about ±0.25 eV, mostly from the basis. The basis's share of that error isn't measured for this crystal, but is taken as 40% of the correction, and at least 0.25 eV.", "The compact d levels of Pt converge very slowly with the basis in GW, so where they form a band edge, the gap rests on the DFT code's correction for that basis, and may be off by a few tenths of an eV. Its accuracy isn't established for Pt, where the error may be larger.", "Spin–orbit coupling changes r²SCAN's gap by under 0.02 eV.", "As is usual, this G₀W₀ takes only the self-energy's diagonal, and linearises the quasiparticle equation. The weights Z are from the runs without the basis correction.", "The DFT code gives the quasiparticle levels and their correction for the basis, and our own scripts extrapolate them in k-points and interpolate them onto a denser mesh of k-points."]}, "run_times": {"this_property": ["G₀W₀@r²SCAN quasiparticle energies with their ground state (12 atoms, 32 k-points, 589 bands, 100 eV screening cutoff): 28 s on 4 vCPUs (AMD EPYC).", "G₀W₀@r²SCAN quasiparticle energies with their ground state (12 atoms, 54 k-points, 589 bands, 100 eV screening cutoff): 19 s on 16 vCPUs (AMD EPYC).", "r²SCAN single point with band energies, 2 runs (12 atoms, 5×5×5 k-mesh): 7 s (bands at 8 k-points) and 7 s (bands at 2 k-points) on 4 vCPUs (AMD EPYC).", "G₀W₀@r²SCAN quasiparticle energies without the basis correction, with their ground state (12 atoms, 54 k-points, 589 bands, 100 eV screening cutoff): 62 s on 4 vCPUs (Intel Xeon).", "G₀W₀@r²SCAN quasiparticle energies with the basis correction, with their ground state (12 atoms, 54 k-points, 409 bands, 100 eV screening cutoff): 57 s on 4 vCPUs (Intel Xeon).", "r²SCAN+SOC single point with band energies (12 atoms, 5×5×5 k-mesh, with a search for the band edges over many further k-points): 12 s on 16 vCPUs (AMD EPYC).", "Together these used 19 vCPU-minutes."]}}